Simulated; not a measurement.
{"formula": "Ca5P9", "space_group": "Fdd2", "property": "relaxed structure and formation energy", "method": {"name": "r²SCAN", "program": "dft", "known_error": "On compounds other than oxides and halides in our tests, it missed measured formation enthalpies by 0.06 eV per atom and volumes by 1.6% on average. Its competing phases and elements may have used any of our builds. Put on one zero, their energies agreed within 0.13 meV per atom in nine of ten, but about one magnetic run in fifty ended in another state."}, "notes": ["A learned potential took the relaxation's first steps, and DFT finished it. No distortion of lower symmetry was looked for, except any that an order of spins or orbitals brings, so the crystal may be unstable against one.", "The hull is built from a list of measured and predicted phases of these elements, in the same method. Most of those were relaxed by a learned potential and then loosely by DFT, which in a few left the potential's cell as it was.", "The states at the Fermi level are averaged over about 0.1 eV.", "A label such as Ca1 counts that element's sites, in the structure's order.", "The formation energy is relative to fcc Ca and black P (measured enthalpies usually start from red P or else from white P, which lies higher).", "Our list of phases has no other structure of this formula, so none was compared."], "structure": {"cell": {"a": 14.539, "b": 17.279, "c": 9.719}, "sites": [["Ca", "8a", 0, 0, 0], ["Ca", "16b", 0.0135, 0.1095, 0.3556], ["Ca", "16b", 0.0259, 0.189, 0.7769], ["P", "8a", 0, 0, 0.5754], ["P", "16b", 0.0325, 0.3291, 0.5943], ["P", "16b", 0.1072, 0.2391, 0.4848], ["P", "16b", 0.1107, 0.0383, 0.7106], ["P", "16b", 0.1156, 0.1748, 0.0525]], "relaxed_in": "r²SCAN", "before_relaxation": {"source": "a guess, made by putting other elements into another crystal's structure, and relaxing or resizing it with learned potentials", "space_group": "Fdd2", "cell": {"a": 14.488, "b": 17.2, "c": 9.9}, "sites": [["Ca", "8a", 0, 0, 0], ["Ca", "16b", 0.014, 0.1087, 0.348], ["Ca", "16b", 0.027, 0.1905, 0.7731], ["P", "8a", 0, 0, 0.5645], ["P", "16b", 0.0292, 0.3281, 0.5891], ["P", "16b", 0.1061, 0.2392, 0.4807], ["P", "16b", 0.1101, 0.0399, 0.6987], ["P", "16b", 0.1205, 0.1781, 0.0484]]}}, "values": {"formation_energy_eV_per_atom": -0.915, "energy_above_hull_meV_per_atom": 99, "cohesive_energy_eV_per_atom": 3.84, "band_gap_eV": 0.0, "states_at_fermi_level_per_eV_per_atom": 0.31, "unenhanced_sommerfeld_coefficient_mJ_per_K2_per_mol_of_atoms": 0.73, "density_g_per_cm3": 2.61, "volume_Å3_per_atom": 21.8, "magnetic_order": "none", "dimensions_of_bonding": 3, "is_polar": true, "nearest_neighbours_Å": {"P–P": 2.18, "Ca–P": 2.83}, "neighbours": {"Ca1": "10 P at 3.03 to 3.49 Å [1 more P at 4.13 Å]", "Ca2": "7 P at 2.83 to 3.07 Å [1 more P at 3.49 Å]", "Ca3": "9 P at 2.95 to 3.46 Å [3 more P at 3.81 to 3.92 Å]", "P1": "2 P at 2.18 Å (106° apart) and 4 Ca (2 at 2.86 and 2 at 3.46 Å)", "P2": "2 P at 2.18 and 2.19 Å (112° apart) and 5 Ca at 2.83 to 3.21 Å", "P3": "1 P at 2.18 Å and 6 Ca at 2.91 to 3.20 Å", "P4": "2 P at 2.18 Å (95° apart) and 4 Ca at 2.95 to 3.31 Å", "P5": "2 P at 2.18 and 2.19 Å (105° apart) and 5 Ca (3 at 2.99 to 3.06 and 2 at 3.49 Å)"}, "shortest_distances_of_other_pairs_Å": {"Ca–Ca": 3.61}, "lowest_mixture_of_other_formulas": [{"formula": "Ca5P8", "space_group": "C2/m", "share_of_atoms": 0.796, "formation_energy_eV_per_atom": -1.081, "structure_is_from": "the Materials Project"}, {"formula": "CaP3", "space_group": "P-1", "share_of_atoms": 0.204, "formation_energy_eV_per_atom": -0.753, "structure_is_from": "the Materials Project"}], "energy_above_that_mixture_meV_per_atom": 99}, "notes_on_the_results": {"notes": ["Through its 10 P, Ca1 shares faces with 4 Ca, edges with 6 Ca, and corners with 10 Ca. Through its 7 P, Ca2 shares faces with 5 Ca, edges with 4 Ca, and corners with 6 Ca. Through its 9 P, Ca3 shares faces with 4 Ca, edges with 5 Ca, and corners with 10 Ca.", "The relaxed crystal is itself among the listed phases, one built by analogy with a form of Ba₅P₉.", "No lower state came from starting with parallel or opposed spins.", "Its Fermi level lies about 0.5 eV below a gap of about 0.5 eV, with 2 holes between them for every 28 atoms."]}, "run_times": {"relaxation_and_ground_state": ["The learned potential PET-MAD, first guess at the structure, which DFT may not use (28 atoms): 11 s on 4 vCPUs (AMD EPYC).", "r²SCAN single point (28 atoms, 16 k-points, spin-polarised): 39 s on 4 vCPUs (AMD EPYC).", "r²SCAN single point, 11 runs: from 10 s (28 atoms, 4×4×4 k-mesh, light settings) to 47 s (56 atoms, 32 k-points, spin-polarised, light settings) on 16 vCPUs (AMD EPYC), summing to 4.8 min.", "r²SCAN relaxation (28 atoms, 72 k-points, 7 steps): 38 s on 16 vCPUs (AMD EPYC).", "r²SCAN single point with band energies (28 atoms, 72 k-points, bands at 71 k-points): 41 s on 16 vCPUs (AMD EPYC).", "Together these used 1.7 vCPU-hours."]}}